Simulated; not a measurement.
{"formula": "Sr2GdRuO6", "space_group": "C2/m", "property": "effective masses", "method": {"name": "r²SCAN without spin–orbit coupling or phonons, as the bare bands' conductivity masses, averaged over each edge's carriers at 300 K", "program": "The DFT code and BoltzTraP2 26.3.1", "known_error": "We have no test on magnets or on bands as narrow as its holes', whose masses depend strongly on the functional, and whose real carriers often hop as small polarons."}, "notes": ["A carrier's mass is the harmonic mean over directions.", "The distance to the next band is the least at one k-point, among the states within 0.1 eV of the edge.", "The masses are averaged over magnetic domains.", "Spin–orbit coupling on its heavy atoms can change the masses markedly.", "The moments are held in their order, which a real crystal may have lost at 300 K. Another order, even of nearly the same energy, can halve or double a heavy mass.", "The remaining notes are on the crystal's structure and ground state.", "A real form can lie above another if it is made at high pressure or temperature. DFT can also misrank two forms, as r²SCAN puts rutile above anatase, and hcp Co above bcc.", "r²SCAN can choose the wrong magnetic order, or give one to a crystal that really has none."], "caution": "Some of these results are doubtful; see the notes after them.", "values": {"electron_mass_mₑ": 0.82, "electron_masses_by_direction_mₑ": {"at 2° from the normal to the bc plane": 0.56, "at 2° from c": 1.1, "along b": 1.1}, "electron_density_of_states_mass_mₑ": 1.8, "effective_density_of_conduction_states_at_300_K_per_cm3": 6e+19, "distance_to_the_next_conduction_band_of_its_spin_eV": 0.41, "hole_mass_mₑ": 3.6, "hole_masses_by_direction_mₑ": {"normal to the bc plane": 2.2, "along c": 5.2, "along b": 5.3}, "hole_density_of_states_mass_mₑ": 5.6, "effective_density_of_valence_states_at_300_K_per_cm3": 3.3e+20, "distance_to_the_next_valence_band_of_its_spin_eV": 0.09}, "structure": {"cell": {"a": 9.981, "b": 5.8, "c": 5.873, "beta": 124.83}, "sites": [["Sr", "4i", 0.2463, 0, 0.7342], ["Gd", "2a", 0, 0, 0], ["Ru", "2d", 0, 0.5, 0.5], ["O", "4i", 0.27, 0, 0.1867], ["O", "8j", 0.0468, 0.2642, 0.317]], "relaxed_in": "r²SCAN", "starting_structure": "a calculated one from the Materials Project"}, "ground_state": {"method": "r²SCAN", "program": "dft", "energy_above_hull_meV_per_atom": 6, "magnetic_order": "antiferromagnetic"}, "notes_on_the_results": {"notes": ["The gap of these bands, 1.08 eV, is well under HSE06's, 2.37, so their edges may be other states than the real ones, or have other shapes.", "The magnetic cell is twice as large as the crystal's primitive cell. That folds the bands, so the next band can be the same one, brought from another wavevector.", "The remaining notes are on the crystal's structure and ground state.", "The crystal lies 6 meV per atom above another structure of this formula, one from the Materials Project in space group P2_1/c.", "Without a U, the gap in r²SCAN of a compound with moments on an open d shell can be several times too narrow.", "The ground state leaves out spin–orbit coupling, which is strong on Ru, and can change or remove the moments, and with them the order and any gap."]}, "run_times": {"this_property": ["r²SCAN single point with band energies, 5 runs (20 atoms, 150 k-points, spin-polarised): from 36 s (bands at 98 k-points) to 72 s (bands at 302 k-points) on 16 vCPUs (AMD EPYC), summing to 4.8 min.", "BoltzTraP2, band interpolation and Boltzmann transport (20 atoms, 10 bands, 629 irreducible k-points): 9 s on 4 vCPUs (AMD EPYC).", "Together these used 77 vCPU-minutes."]}}